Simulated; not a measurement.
{"formula": "ZrTi2Ag", "space_group": "P4/mmm", "property": "relaxed structure and formation energy", "method": {"name": "r²SCAN", "program": "dft", "known_error": "On alloys and other crystals with few anions or none in our tests, it missed measured formation enthalpies by 0.05 eV per atom and volumes by 1.5% on average. Its competing phases and elements may have used any of our builds. Put on one zero, their energies agreed within 0.13 meV per atom in nine of ten, but about one magnetic run in fifty ended in another state."}, "notes": ["The hull is built from a list of measured and predicted phases of these elements, in the same method. Most of those were relaxed by a learned potential and then loosely by DFT, which in a few left the potential's cell as it was.", "In our tests the cohesive energies of 22 transition metals missed by 0.4 eV per atom on average, and a compound carries its elements' errors in proportion.", "The states at the Fermi level are averaged over about 0.1 eV.", "The formation energy is relative to ω-Zr (lower in r²SCAN than its usual form), ω-Ti (lower in r²SCAN than its usual form) and fcc Ag.", "Our list of phases has no other structure of this formula, so none was compared."], "caution": "Some of these results are doubtful; see the notes after them.", "values": {"formation_energy_eV_per_atom": 0.055, "energy_above_hull_meV_per_atom": 117, "cohesive_energy_eV_per_atom": 4.43, "band_gap_eV": 0.0, "states_at_fermi_level_per_eV_per_atom": 0.73, "unenhanced_sommerfeld_coefficient_mJ_per_K2_per_mol_of_atoms": 1.73, "density_g_per_cm3": 6.51, "volume_Å3_per_atom": 18.81, "magnetic_order": "antiferromagnetic", "kind_of_order_is_decided_in_this_method": true, "net_moment_μB_per_formula_unit": 0.0, "dimensions_of_bonding": 3, "is_polar": false, "nearest_neighbours_Å": {"Ti–Ag": 2.89, "Zr–Ti": 3.01}, "neighbours": {"Zr": "8 Ti at 3.01 Å and 4 Zr at 3.07 Å [cuboctahedron]", "Ti": "4 Ag at 2.89 Å, 4 Zr at 3.01 Å and 4 Ti at 3.07 Å [cuboctahedron]", "Ag": "8 Ti at 2.89 Å and 4 Ag at 3.07 Å [cuboctahedron]"}, "shortest_distances_of_other_pairs_Å": {"Zr–Ag": 3.99}, "lowest_mixture_of_other_formulas": [{"formula": "ZrAg", "space_group": "P4/nmm", "share_of_atoms": 0.5, "formation_energy_eV_per_atom": -0.123, "structure_is_from": "the Materials Project"}, {"formula": "Ti", "share_of_atoms": 0.5}], "energy_above_that_mixture_meV_per_atom": 117}, "structure": {"cell": {"a": 3.07, "c": 7.983}, "sites": [["Zr", "1a", 0, 0, 0], ["Ti", "2h", 0.5, 0.5, 0.2619], ["Ag", "1b", 0, 0, 0.5]], "relaxed_in": "r²SCAN", "before_relaxation": {"source": "a calculated one from the Alexandria database", "space_group": "P4/mmm", "cell": {"a": 3.06, "c": 8.041}, "sites": [["Zr", "1a", 0, 0, 0], ["Ti", "2h", 0.5, 0.5, 0.2595], ["Ag", "1b", 0, 0, 0.5]]}}, "notes_on_the_results": {"notes": ["DFT reaches this structure both by itself and after a learned potential has taken the relaxation's first steps. No distortion of lower symmetry was looked for, except any that an order of spins or orbitals brings, so the crystal may be unstable against one.", "DFT often gives a metal weak moments that the real one lacks, so this one's may not be real."]}, "run_times": {"relaxation_and_ground_state": ["The learned potential PET-MAD, first guess at the structure, which DFT may not use (4 atoms): 12 s on 4 vCPUs (Intel Xeon).", "r²SCAN single point, 13 runs: from 7 s (4 atoms, 384 k-points, light settings) to 43 s (8 atoms, 243 k-points, spin-polarised, light settings) on 4 vCPUs (Intel Xeon), summing to 4.0 min.", "r²SCAN single point (8 atoms, 1,728 k-points, spin-polarised): 44 s on 16 vCPUs (Intel Xeon).", "r²SCAN relaxation, 4 runs (4 atoms): from 11 s (486 k-points, 2 steps) to 19 s (486 k-points, 6 steps) on 4 vCPUs (Intel Xeon), summing to 57 s.", "r²SCAN relaxation, 3 runs (5 steps): from 6 s (4 atoms, 2,890 k-points) to 22 s (8 atoms, 243 k-points, spin-polarised) on 16 vCPUs, summing to 44 s.", "r²SCAN single point with band energies (8 atoms, 1,728 k-points, bands at 172 k-points, spin-polarised): 57 s on 16 vCPUs (Intel Xeon).", "Together these used 59 vCPU-minutes."]}}